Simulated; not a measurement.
{"series": "Ions by the loss of OH2 from InHₙ(OH2), in the gas", "what_changes": "the number of H ligands, n", "about": "These values are gathered from the members' own records, and the series may have further members that aren't given here. A pair of members is compared in the methods that have both. The methods disagree on it if two put it in opposite orders, each by more than any stated margin, and it's otherwise too close to tell if one is within that margin. Signs are counted likewise. A percentage is null where the mean size is within the margin. Agreement between methods doesn't show that they're right.", "quantities": [{"quantity": "the threshold at 0 K of dissociative ionisation, in eV", "methods_and_checks": ["A threshold is the least energy that an electron has to bring for the parts at rest, with no barrier or resonance calculated, and a negative one means that the step gives out energy. Single points in PySCF, in a triple-zeta basis with diffuse functions (quadruple zeta for CCSD(T)), on ωB97X-D3(BJ) structures, with a shared spin–orbit shift and, unless the value is vertical, zero-point energy. A member may never have been made. Each ion has the lowest form that any start reached. Other isomers weren't searched for, and may lie lower. The check that follows covers only the members that are marked as within it. On 16 measured thresholds of dissociative ionisation (of halomethanes, three hydrides and three carbonyls), ωB97M-V is off by a mean of 0.25 eV (2.1%), which passes the limit of 3% that was set beforehand, as do its trends."], "members": [{"member": "e⁻ + In(OH2) → In⁺ + H2O + 2 e⁻", "ωB97M-V": 5.88, "PBE0-D3(BJ)": 5.96, "r²SCAN-D4": 6.07, "B2GP-PLYP-D3(BJ)": 5.86, "CCSD(T)": 5.86}, {"member": "e⁻ + InH(OH2) → InH⁺ + H2O + 2 e⁻", "ωB97M-V": 8.29, "PBE0-D3(BJ)": 8.2, "r²SCAN-D4": 8.19, "B2GP-PLYP-D3(BJ)": 8.21, "CCSD(T)": 8.28}, {"member": "e⁻ + InH2(OH2) → InH2⁺ + H2O + 2 e⁻", "ωB97M-V": 7.01, "PBE0-D3(BJ)": 7.04, "r²SCAN-D4": 7.18, "B2GP-PLYP-D3(BJ)": 6.98, "CCSD(T)": 7.02}, {"member": "e⁻ + InH3(OH2) → InH3⁺ (as loosely held pieces) + H2O + 2 e⁻", "note": "InH3⁺ has 1 stretched or broken In–H bond (2.45 Å). Without the long bond, its pieces are InH2 (Hirshfeld charge +0.85) and H (Hirshfeld charge +0.15). So this value isn't comparable with an intact ion's.", "ωB97M-V": 10.08, "PBE0-D3(BJ)": 9.87, "r²SCAN-D4": 9.96, "B2GP-PLYP-D3(BJ)": 9.9, "CCSD(T)": 10.04}], "agreement": {"margin": 0.05, "all methods": {"on_each_member's_sign": {"agree": 4, "disagree": 0}, "on_each_pair's_order": {"agree": 6, "disagree": 0}}, "PBE0-D3(BJ) against ωB97M-V": {"on_each_member's_sign": {"agree": 4, "disagree": 0}, "on_each_pair's_order": {"agree": 6, "disagree": 0}, "mean_difference": -0.0475, "mean_absolute_difference_as_percent_of_the_mean_size": 1.3, "mean_absolute_difference_in_changes_between_members_as_percent_of_their_mean_size": 7.1}, "r²SCAN-D4 against ωB97M-V": {"on_each_member's_sign": {"agree": 4, "disagree": 0}, "on_each_pair's_order": {"agree": 6, "disagree": 0}, "mean_difference": 0.035, "mean_absolute_difference_as_percent_of_the_mean_size": 1.9, "mean_absolute_difference_in_changes_between_members_as_percent_of_their_mean_size": 8.6}, "B2GP-PLYP-D3(BJ) against ωB97M-V": {"on_each_member's_sign": {"agree": 4, "disagree": 0}, "on_each_pair's_order": {"agree": 6, "disagree": 0}, "mean_difference": -0.0775, "mean_absolute_difference_as_percent_of_the_mean_size": 1.0, "mean_absolute_difference_in_changes_between_members_as_percent_of_their_mean_size": 3.8}, "CCSD(T) against ωB97M-V": {"on_each_member's_sign": {"agree": 4, "disagree": 0}, "on_each_pair's_order": {"agree": 6, "disagree": 0}, "mean_difference": -0.015, "mean_absolute_difference_as_percent_of_the_mean_size": 0.3, "mean_absolute_difference_in_changes_between_members_as_percent_of_their_mean_size": 1.2}}}, {"quantity": "the threshold at 0 K of dissociative attachment, with the electron on what remains, in eV", "methods_and_checks": ["A threshold is the least energy that an electron has to bring for the parts at rest, with no barrier or resonance calculated, and a negative one means that the step gives out energy. Single points in PySCF, in a triple-zeta basis with diffuse functions (quadruple zeta for CCSD(T)), on ωB97X-D3(BJ) structures, with a shared spin–orbit shift and, unless the value is vertical, zero-point energy. A member may never have been made. Each ion has the lowest form that any start reached. Other isomers weren't searched for, and may lie lower. Thresholds of attachment aren't checked against measurements."], "members": [{"member": "e⁻ + In(OH2) → In⁻ + H2O", "note": "One determinant may give only part of the spin–orbit lowering of the free In⁻, so thresholds that produce it may be too high.", "ωB97M-V": -0.12, "PBE0-D3(BJ)": -0.24, "r²SCAN-D4": -0.29, "B2GP-PLYP-D3(BJ)": -0.1, "CCSD(T)": -0.2}, {"member": "e⁻ + InH(OH2) → InH⁻ + H2O", "ωB97M-V": 0.01, "PBE0-D3(BJ)": -0.1, "r²SCAN-D4": -0.15, "B2GP-PLYP-D3(BJ)": 0.02, "CCSD(T)": -0.05}, {"member": "e⁻ + InH2(OH2) → InH2⁻ + H2O", "ωB97M-V": -1.01, "PBE0-D3(BJ)": -0.98, "r²SCAN-D4": -0.92, "B2GP-PLYP-D3(BJ)": -0.99, "CCSD(T)": -1.07}, {"member": "e⁻ + InH3(OH2) → InH3⁻ + H2O", "ωB97M-V": -0.08, "PBE0-D3(BJ)": -0.17, "r²SCAN-D4": -0.21, "B2GP-PLYP-D3(BJ)": -0.05, "CCSD(T)": -0.13}], "agreement": {"margin": 0.05, "all methods": {"on_each_member's_sign": {"agree": 2, "disagree": 0, "too_close_to_tell": 2}, "on_each_pair's_order": {"agree": 5, "disagree": 0, "too_close_to_tell": 1}}, "PBE0-D3(BJ) against ωB97M-V": {"on_each_member's_sign": {"agree": 3, "disagree": 0, "too_close_to_tell": 1}, "on_each_pair's_order": {"agree": 5, "disagree": 0, "too_close_to_tell": 1}, "mean_difference": -0.0725, "mean_absolute_difference_as_percent_of_the_mean_size": 28.7, "mean_absolute_difference_in_changes_between_members_as_percent_of_their_mean_size": 15.2}, "r²SCAN-D4 against ωB97M-V": {"on_each_member's_sign": {"agree": 3, "disagree": 0, "too_close_to_tell": 1}, "on_each_pair's_order": {"agree": 5, "disagree": 0, "too_close_to_tell": 1}, "mean_difference": -0.0925, "mean_absolute_difference_as_percent_of_the_mean_size": 45.1, "mean_absolute_difference_in_changes_between_members_as_percent_of_their_mean_size": 26.1}, "B2GP-PLYP-D3(BJ) against ωB97M-V": {"on_each_member's_sign": {"agree": 2, "disagree": 0, "too_close_to_tell": 2}, "on_each_pair's_order": {"agree": 5, "disagree": 0, "too_close_to_tell": 1}, "mean_difference": 0.02, "mean_absolute_difference_as_percent_of_the_mean_size": 6.6, "mean_absolute_difference_in_changes_between_members_as_percent_of_their_mean_size": 1.9}, "CCSD(T) against ωB97M-V": {"on_each_member's_sign": {"agree": 3, "disagree": 0, "too_close_to_tell": 1}, "on_each_pair's_order": {"agree": 5, "disagree": 0, "too_close_to_tell": 1}, "mean_difference": -0.0625, "mean_absolute_difference_as_percent_of_the_mean_size": 20.5, "mean_absolute_difference_in_changes_between_members_as_percent_of_their_mean_size": 2.9}}}]}